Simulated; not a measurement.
{"formula": "WMoSe4", "space_group": "P-6m2", "property": "large polarons", "method": {"name": "r²SCAN+rVV10, by Fröhlich's model and Feynman's solution of it, from the band masses, the Born charges and the vibrations at Γ, with the response to a field in r²SCAN", "program": "dft", "known_error": "In our tests on six simple semiconductors and halides, the electrons' coupling lay within 20% of the value that follows from measurements in five (listed by Devreese, arXiv:cond-mat/0004497) and was half of it in CuCl (whose measured phonon we took from memory), and holes, edges of d or f bands and compounds of Pb, Bi or Po weren't tested."}, "notes": ["Spin–orbit coupling is left out. Where the edge is made of the p, d or f levels of W or Se, it can change a mass severalfold, and the other values change with the mass.", "Masses are in electron masses, at the polar phonons' energy from each band edge, and α is the Fröhlich coupling. The model leaves out short-range forces, which can trap a carrier whatever its α.", "Here k is in the reciprocal vectors of the cell that is given."], "caution": "Some of these results are doubtful; see the notes after them.", "values": {"electron_frohlich_coupling": null, "electron_polaron_binding_meV": null, "electron_polaron_mass_m_e": null, "hole_frohlich_coupling": 0.026, "hole_polaron_binding_meV": 0.89, "hole_polaron_mass_m_e": 0.92, "mean_longitudinal_polar_phonon_meV": 34}, "structure": {"cell": {"a": 3.305, "c": 13.125}, "sites": [["W", "1a", 0, 0, 0], ["Mo", "1d", "1/3", "2/3", 0.5], ["Se", "2h", "1/3", "2/3", 0.1267], ["Se", "2i", "2/3", "1/3", 0.3737]], "relaxed_in": "r²SCAN+rVV10", "starting_structure": "a calculated one from the Open Quantum Materials Database"}, "ground_state": {"method": "r²SCAN+rVV10", "program": "dft", "energy_above_hull_meV_per_atom": 3, "magnetic_order": "none"}, "notes_on_the_results": {"notes": ["ε∞ is 12.35 and ε₀ is 12.6, and 1/ε∞ − 1/ε₀, as a mean over directions, is 0.00134. The longitudinal polar modes that screen most lie between 31 and 38 meV.", "Electrons, at a point near k = (0.19, 0.18, 0): the conductivity mass is 0.61, and α uses ⟨√m⟩² = 0.62. Summed over the polar modes, α is 0.02, and with a mean phonon of 34 meV the length √(ħ/2mω) is 13.5 Å. The polaron is bound by 0.72 meV, and its mass is 0.61. None of these numbers for the electrons counts as a value, since in r²SCAN+rVV10 another valley at a point near k = (0.18, 0.18, 0), or a flat stretch of the band, lies within 0.05 eV of their edge, and the model leaves that out.", "Holes, at Γ: the conductivity mass is 0.91, and α uses ⟨√m⟩² = 0.92. Summed over the polar modes, α is 0.03, and with a mean phonon of 34 meV the length √(ħ/2mω) is 11.0 Å. The polaron is bound by 0.89 meV, and its mass is 0.92.", "With so narrow a calculated gap, ε∞ and a light band's mass can be far off, and the polarons' values with them.", "The remaining notes are on the crystal's structure and ground state.", "The crystal's relaxation began in space group Amm2 with 6 atoms in the primitive cell, and ended within 0.03 Å of the higher symmetry of space group P-6m2.", "At its size, the gap in r²SCAN+rVV10 is typically 20 to 40% too narrow, by our tests, and can be under half the real one."]}, "run_times": {"this_property": ["r²SCAN+rVV10 finite-difference Γ-point phonons with their ground state (6 atoms, 200 k-points): 58 s on 16 vCPUs (AMD EPYC).", "r²SCAN DFPT permittivity and Born charges with their ground state (6 atoms, 200 k-points, 200-point k-mesh for the density and further k-points of its own for the field's response): 37 s on 16 vCPUs (AMD EPYC).", "r²SCAN+rVV10 single point with band energies (6 atoms, 96 k-points, bands at 204 k-points): 14 s on 16 vCPUs (AMD EPYC).", "r²SCAN+rVV10 single point with band energies, 5 runs (6 atoms, 96 k-points): from 8 s (bands at 1 k-point) to 15 s (bands at 56 k-points) on 4 vCPUs (AMD EPYC), summing to 49 s.", "Together these used 32 vCPU-minutes."]}}